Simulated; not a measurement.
{"formula": "CuZn", "space_group": "Pm-3m", "property": "surface energy and work function", "of": {"face": "(1 0 0)", "termination": "half a plane of Zn, with Cu at 1.46 Å beneath it as cut"}, "method": {"name": "r²SCAN on a slab", "program": "dft", "known_error": "In our r²SCAN tests, work functions were 0.2 eV too low on average and up to 0.7 (37 faces of 16 crystals), and five elements' mean surface energies within 21% of measurement; compounds' are untested."}, "notes": ["The surface stress is rough: in our test on one face of a metal, it went from 0.8 to 1.9 N/m with the mesh and the thickness.", "The cut leaves half of one plane on each side, and a face that ends in a whole plane can have very different values.", "The cut breaks 46.9 Cu–Zn (2.53 Å), 23.5 Zn–Zn (2.92 Å) and 11.7 Cu–Cu (2.92 Å) bonds per nm², for the two new faces together.", "The slab is bare and stoichiometric. A learned potential (PET-OMat) chose its cut and starting positions, from which r²SCAN relaxed it. A reconstruction may have been missed, and no other thickness was tried."], "caution": "The crystal's structure or ground state is in some doubt; see the notes after the results.", "values": {"surface_energy_J_per_m2": 1.73, "work_function_eV": 4.22, "tensile_surface_stress_averaged_over_directions_N_per_m": 2.2, "outer_atoms_move_out_from_slab_middle_A": {"Zn": -0.18}}, "structure": {"cell": {"a": 2.919}, "sites": [["Cu", "1a", 0, 0, 0], ["Zn", "1b", 0.5, 0.5, 0.5]], "relaxed_in": "r²SCAN", "starting_structure": "a measured one from the Crystallography Open Database", "slab": {"atoms": 20, "thickness_A": 14.6, "surface_cell": {"a": 2.92, "b": 5.84, "gamma": 90.0}}}, "ground_state": {"method": "r²SCAN", "program": "dft", "energy_above_hull_meV_per_atom": 2, "magnetic_order": "none"}, "notes_on_the_results": {"notes": ["Another cut of this face gives 1.6 J/m², as the mean of its two sides.", "The remaining notes are on the crystal's structure and ground state.", "Learned potentials relaxed some other structures of this formula and put them higher, and DFT didn't calculate them, so one may still be lower."]}, "run_times": {"this_property": ["The learned potential PET-OMat, first guess at the structure, which DFT may not use (2 atoms): 7 s on 4 vCPUs (AMD EPYC).", "The learned potential PET-OMat, screening and relaxations of candidate slabs, 3 runs (at most 112 atoms): from 17 s (1 face) to 99 s (7 faces) on 16 vCPUs (AMD EPYC), summing to 2.5 min.", "r²SCAN relaxation in a fixed cell, 6 runs (cell with vacuum): from 9 s (10 atoms, 169 k-points, 4 steps) to 70 s (36 atoms, 54 k-points, 7 steps) on 16 vCPUs (AMD EPYC), summing to 3.2 min.", "r²SCAN single point, 5 runs (cell with vacuum): from 20 s (18 atoms, 196 k-points) to 74 s (36 atoms, 112 k-points) on 16 vCPUs (AMD EPYC), summing to 3.4 min.", "r²SCAN single point, 6 runs: from 11 s (2 atoms, 8,303 k-points) to 59 s (4 atoms, 4,368 k-points) on 4 vCPUs (AMD EPYC), summing to 2.7 min.", "Together these used 2.6 vCPU-hours.", "These runs were for 6 cuts of its faces together."]}}